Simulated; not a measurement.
{"formula": "Li2In2SiSe6", "space_group": "Cc", "property": "orbital make-up of the electronic states", "method": {"name": "r²SCAN+rVV10, with Löwdin's projections of the states", "program": "our DFT code", "known_error": "In our tests on 61 crystals, our DFT code and VASP agreed within 0.05 eV on a centre and 1 point on a share nine times in ten, but another choice of orbitals often changes a share by 10 to 60% of itself, and typically moves a centre by 0.1 eV, or by 0.3 for an early metal's d and 0.7 for a metal's p."}, "notes": ["Our DFT code projects the states on free atoms' orbitals, made orthogonal by Löwdin's method, and our own script averages over energy, so counts and shares are approximate.", "A shell's centre is the mean energy of the middle 80% of its filled states, over all its element's atoms, and its marks are the means around their 10% and 90% points. Its count includes its share of the bonds, so a formally empty shell has one too.", "Energies are from the valence-band top, and states are counted down to −17 eV. A shell may have gaps between its marks, so its centre is a mean and needn't be a level. Weight in a distant band can pull a mark far out, and the centre too.", "The shares of the highest filled and the lowest empty state are means over any states that are degenerate with them. Those within 0.3 eV can differ, since a flatter band nearby can outweigh that state.", "The rest of the states lies in shells that aren't named, such as most elements' outer s, or in no orbital, as between the atoms. Most metals' empty p shells aren't projected on, so their neighbours' counts and shares take in part of that weight.", "These states are calculated without spin–orbit coupling, which would split In 5p and Se 4p.", "The remaining notes are on the crystal's structure and ground state.", "The gap in r²SCAN+rVV10 is typically 20 to 30% too narrow, by our tests."], "structure": {"cell": {"a": 12.67, "b": 7.368, "c": 12.614, "beta": 109.92}, "sites": [["Li", "4a", 0, 0.1016, 0], ["Li", "4a", 0.2102, 0.3007, 0.6654], ["In", "4a", 0.0222, 0.4035, 0.3127], ["In", "4a", 0.3441, 0.0674, 0.0095], ["Si", "4a", 0.2749, 0.2328, 0.2516], ["Se", "4a", 0.0178, 0.2544, 0.4978], ["Se", "4a", 0.1979, 0.2638, 0.0627], ["Se", "4a", 0.2044, 0.0191, 0.8029], ["Se", "4a", 0.2305, 0.4795, 0.335], ["Se", "4a", 0.3959, 0.2364, 0.6222], ["Se", "4a", 0.4635, 0.2485, 0.3021]], "relaxed_in": "r²SCAN+rVV10", "starting_structure": "a measured one from the Crystallography Open Database"}, "values": {"filled_shells": {"In 5s": {"electrons_per_atom": 1.0, "centre_eV": -5.54, "lower_mark_eV": -11.8, "upper_mark_eV": -3.6}, "In 5p": {"electrons_per_atom": 1.6, "centre_eV": null, "lower_mark_eV": null, "upper_mark_eV": -1.3}, "Si 3p": {"electrons_per_atom": 2.3, "centre_eV": null, "lower_mark_eV": null, "upper_mark_eV": -2.2}, "Se 4p": {"electrons_per_atom": 4.6, "centre_eV": -1.91, "lower_mark_eV": -4.7, "upper_mark_eV": -0.5}}, "shares_within_0.3_eV_of_the_valence_band_top_percent": {"Se 4p": 96, "In 5p": 1, "the rest": 3}, "shares_within_0.3_eV_of_the_conduction_band_bottom_percent": {"Se 4p": 34, "In 5s": 28, "In 5p": 4, "Si 3p": 1, "the rest": 33}, "shares_of_the_highest_filled_state_percent": {"Se 4p": 97, "the rest": 2}, "shares_of_the_lowest_empty_state_percent": {"Se 4p": 31, "In 5s": 28, "In 5p": 3, "the rest": 38}}, "ground_state": {"method": "r²SCAN+rVV10", "program": "our DFT code", "energy_above_hull_meV_per_atom": 0, "magnetic_order": "none"}, "notes_on_the_results": {"notes": ["Part of In 5p lies far down, among the s bands, which pull its lower mark down to −12.5 eV, and can pull its centre too, which comes out at −4.84 eV, so neither is given as a value.", "Part of Si 3p lies far down, among the s bands, which pull its lower mark down to −12.4 eV, and can pull its centre too, which comes out at −5.70 eV, so neither is given as a value."]}, "run_times": {"this_property": ["Our DFT code, r²SCAN+rVV10 single point with density of states (22 atoms, 4×4×4 k-mesh, 9×9×9 k-mesh for the density of states): 3.8 min on 16 vCPUs (AMD EPYC)."]}}